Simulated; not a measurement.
{"formula": "SrMg5Ge2", "space_group": "Immm", "property": "electric field gradients and quadrupole couplings", "method": {"name": "r²SCAN", "program": "dft", "known_error": "In our tests on 74 crystals, 83 quadrupole couplings of various elements lay typically 10% from the measured ones, and within 25% four times in five, though small ones can be far off."}, "notes": ["The gradients are for atoms at rest. Vzz is the tensor's principal value of largest size. A coupling is the size of eQVzz/h, for the isotope's tabulated quadrupole moment Q (Stone, IAEA, INDC(NDS)-0833, 2021). A site's number counts its element's sites in the structure's order."], "caution": "Some of these results are doubtful; see the notes after them.", "structure": {"cell": {"a": 4.325, "b": 8.112, "c": 10.666}, "sites": [["Sr", "2a", 0, 0, 0], ["Mg", "2d", 0.5, 0, 0.5], ["Mg", "8l", 0, 0.1841, 0.3485], ["Ge", "4j", 0.5, 0, 0.242]], "relaxed_in": "r²SCAN", "starting_structure": "a calculated one from the Alexandria database"}, "values": {"sites": {"Sr": {"Vzz_1e21_V_per_m2": 3.81, "asymmetry": 0.07, "isotope": "87Sr", "quadrupole_coupling_size_MHz": 28.1, "highest_NQR_line_MHz": 4.68}, "Mg1": {"Vzz_1e21_V_per_m2": -1.25, "asymmetry": 0.28, "Vzz_axis": "along c (towards a neighbouring Ge)", "isotope": "25Mg", "quadrupole_coupling_size_MHz": 6.03, "highest_NQR_line_MHz": 1.78}, "Mg2": {"Vzz_1e21_V_per_m2": 0.5, "asymmetry": 0.62, "Vzz_axis": "along a", "isotope": "25Mg", "quadrupole_coupling_size_MHz": 2.4, "highest_NQR_line_MHz": 0.676}, "Ge": {"Vzz_1e21_V_per_m2": -2.63, "asymmetry": 0.1, "isotope": "73Ge", "quadrupole_coupling_size_MHz": 12.5, "highest_NQR_line_MHz": 2.08}}}, "ground_state": {"method": "r²SCAN", "program": "dft", "energy_above_hull_meV_per_atom": 43, "magnetic_order": "none"}, "notes_on_the_results": {"notes": ["At Sr and Ge, a coarser mesh of k-points may change the gradient by up to a quarter, or by 0.04 × 10²¹ V/m² where it is small."]}, "run_times": {"this_property": ["r²SCAN single point with electric field gradients, 2 runs (8 atoms): 10 s (1,080 k-points) and 15 s (2,160 k-points) on 16 vCPUs (AMD EPYC)."]}}